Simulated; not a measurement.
{"title": "H₂O breaking the Si–N back bond of (*N)₂Si(OH)₂, on amorphous Si₃N₄ with 4.3 NH₂ and 4.3 NH per nm² (after 1 H₂O), at site 3", "sort": "cleavage of a back bond", "process": "chemical etching, by neutral molecules or atoms in a vacuum, with no ions, light or solvent", "equation": "(*N)₂Si(OH)₂ + H₂O(g) → (*N)Si(OH)₃ + *NH", "notation": "A star marks an atom that is bound to the rest of the solid, a dot a dangling bond, and (g) one molecule or atom in the gas.", "surface": "amorphous Si₃N₄ with 4.3 NH₂ and 4.3 NH per nm². On the reacting Si atom, OH took the place of NH₂. The surface had already been through (*N)₃Si(OH) + H₂O(g) → (*N)₂Si(OH)₂ + *NH. Each earlier step gave the lowest such product that a search found, whatever its barrier. The values are those of this slab's site 3 alone, and a glass's other sites can differ widely, even with the same formula.", "molecules": ["H₂O, water"], "series": [{"series": "A molecule breaks one of a surface atom's bonds (the etchant: H₂O; the surface: amorphous Si₃N₄ with 4.3 NH₂ and 4.3 NH per nm²; the site: 3; the bond: to *N (a back bond); the atom's end groups: (OH)₂; the atom's bonds to the solid: 2; the earlier steps: 1 × H₂O)", "what_changes": "the proton's relay", "here": "none"}, {"series": "A molecule breaks one of a surface atom's bonds (the etchant: H₂O; the proton's relay: none; the atom's end groups: (OH)₂; the atom's bonds to the solid: 2; the earlier steps: 1 × H₂O; the kind of bond: one to the solid)", "what_changes": "the surface and its site, and where an atom has unlike bonds the one that breaks", "here": "amorphous Si₃N₄ with 4.3 NH₂ and 4.3 NH per nm²; site 3; (*N)₂Si(OH)₂; bond to *N (a back bond)"}, {"series": "A molecule breaks one of a surface atom's bonds (the etchant: H₂O; the proton's relay: none; the surface: amorphous Si₃N₄ with 4.3 NH₂ and 4.3 NH per nm²; the site: 3; the atom's end groups at first: (OH); the kind of bond: one to the solid; the earlier steps' gas: H₂O)", "what_changes": "the number of earlier steps on that atom", "here": "1, (*N)₂Si(OH)₂, bond to *N (a back bond)"}], "method": {"slab": "The slab was cut from a glass that learned NEP potentials quenched from the melt, and that r²SCAN+rVV10 relaxed to zero stress. Its lower part is held, and the cut bonds there are capped with H. The learned PET-MAD-S 1.6 annealed both the glass and the slab's top, and r²SCAN+rVV10 then chose among several forms. For this record DFT relaxed all but the 39 held atoms of the slab's 107 (Si₃₁N₄₅H₂₉O₂), in a periodic cell of 10.73 by 10.87 Å at 87° (1.16 nm²) that is 25 Å high. The cell's sides and the held atoms' places were set beforehand, with our DFT code, another plane-wave PAW code.", "dft": "Plane-wave PAW DFT in VASP 6.6.1, with a cutoff of 500 eV, the Γ point alone, Gaussian smearing of 0.01 eV and a dipole correction. Each gas is one molecule in a box, at the same cutoff. The PAW datasets are VASP's H_GW, N_GW_new, O_GW_new and Si, whose projectors are applied in real space on slabs. Structures were converged on r²SCAN+rVV10's own forces, to 0.03 eV/Å unless a doubt says otherwise, by our optimiser, in which a learned potential only chooses the next point. Each energy is then a single point from a fresh start, with its total moment held at a whole number. Where a closed shell on a slab had orbitals that polarise easily, or a narrow gap, a start with opposed moments was tried too, and a triplet if that won, if the gap was narrow or, in r²SCAN+rVV10, if one atom had filled and empty levels close together. A molecule with a small gap was tried at other total moments. Other methods began from r²SCAN+rVV10's moments, and on a slab kept an open shell's total. The lowest state is given, and that search can miss a lower one. The values in HSE06-D3(BJ), rev-vdW-DF2 and RPBE are such single points on r²SCAN+rVV10's structures, and not those methods' own minima or saddles. RPBE has no dispersion term, so can put a state that dispersion binds, as it does a large adsorbed molecule, far too high. The values on a finer k-mesh are single points on the same structures. Short launches in RPBE start each run, seed its spins, and print the charges of r²SCAN+rVV10's orbitals, which they then hold still. Their energies and forces, of which VASP can warn, aren't used. HSE06's exact exchange is on VASP's coarser grid (PRECFOCK = Fast), which by an estimate puts about 1% of such cases off by 0.02 to 0.05 eV, or over 10% of a small value.", "search": "Paths were searched with the potential PET-MAD (PET-MAD-S 1.6, learned from r²SCAN without spin), with D3(BJ) added. From 2 choices of reacting atoms it relaxed 158 poses with the bonds half made, tried to climb from 8 of them to saddles, and drove the bonds from 16 other starts, and found 16 paths, repeats included. 4 of the lowest paths were then tried in DFT. The record gives one that runs downhill from the gas if there is one, and otherwise the lowest, preferring those without side reactions. Each saddle has a negative curvature in DFT, and was followed down on both sides. A lower path, or another reaction altogether, may exist. Any barrier between the gas and the path's start wasn't searched for in DFT. Beside those counts, a second search from 25 new starts, with another learned potential, offered DFT two further paths. The path that is given came from it. The lowest product was also sought by a second search, from new starts.", "zero_point_terms": "They are harmonic, from the vibrations of 12 atoms at and around the reacting bonds, with all the others held. DFT's are from central differences of 0.03 Å, which soften the turning of an X–H, so that a free H₂'s or HF's reads up to about 200i cm⁻¹. "}, "known_errors": ["Where 17 saddles from the same search were set against experiments, mostly for small molecules on silicon and metals, r²SCAN+rVV10's energy from the gas was off by 0.38 eV on average (70% of their mean size), and too low in 16. Against seven measured activation energies of eliminations from silanes, halodisilanes and germanes in the gas, r²SCAN+rVV10 with zero-point terms was off by 0.18 eV on average (8%), and missed our mark on the changes between like reactions (0.28 eV off, or about 100% of their mean size). On those molecules ωB97M-V (7%) and CCSD(T) (5%) met our marks. The highest step of one atom's removal didn't predict the measured activation energies of eight whole etches of Si and SiO₂, and missed our mark. Three of those, all by halogens or their atoms, had a stage for which no path to a stable product was found, and the other five were off by 0.8 eV on average (about 80%). These checks, and any counts of repeated searches, are from calculations in our DFT code, another code. The quickest 26 of 28 steps that were searched afresh in both codes had the same sort of outcome, though in one a search found only a part of the path. Their r²SCAN+rVV10 barriers and other energies differed by a mean 0.018 eV (under 2%), and by at most 0.05 eV but for two reaction energies (0.13 and 0.28 eV), whose searches probably found different products. The other 2 weren't compared.", "In a random 44 steps with a whole barrier, a harder search from another seed moved that by a mean 0.04 eV (3%), and lowered no highest saddle by over 0.05 eV, but in two it found only a barrier 0.3 or 0.5 eV (5 or 48%) higher. Of eight with a partial or stray path, it lowered one by 1.05 eV (75% of those barriers' mean). Of 11 with no barrier, it gave a saddle in one. ", "Energies are electronic ones, extrapolated to no smearing, with no zero-point, thermal or entropy terms and no spin–orbit coupling. They hold for this slab and coverage, and the slab's size wasn't varied for this case.", "A surface that earlier steps prepared may not be in its lowest form. "], "doubts": ["This is one patch of 1.2 nm² of one glass, whose sites differ from each other and from other patches'. Its top has tetrahedra that share an edge, which may be unusually reactive."], "reacting_bonds": {"mechanism_searched": "The reacting Si atom gains OH, and the N atom from which it parts gains H.", "site_and_mechanism": "directly", "bonds_to_form": ["Si63–O108", "N66–H109"], "bonds_to_break": ["O108–H109", "Si63–N66"]}, "outcome": "One saddle was found on the path.", "values": [{"quantity": "barrier", "definition": "The energy of the saddle less that of the adsorbed complex. The path itself starts 0.12 eV above the latter, and no barrier between those two was calculated.", "eV": {"r²SCAN+rVV10": 1.8, "HSE06-D3(BJ)": 1.87, "rev-vdW-DF2": 1.69, "RPBE": 1.9, "r²SCAN+rVV10 on a finer k-mesh": 1.8}, "agreement": "The slab's 3 methods with dispersion span 0.18 eV, or 10% of r²SCAN+rVV10's value.", "zero_point_term_to_add_eV": {"r²SCAN+rVV10": -0.08}}, {"quantity": "saddle's energy from the gas", "definition": "The energy of the saddle less that of the reactants apart. It's negative where the saddle lies below the gas's level.", "eV": {"r²SCAN+rVV10": 1.19, "HSE06-D3(BJ)": 1.3, "rev-vdW-DF2": 1.15, "RPBE": 1.76, "r²SCAN+rVV10 on a finer k-mesh": 1.19}, "agreement": "The slab's 3 methods with dispersion agree on the sign, and span 0.15 eV, or 13% of r²SCAN+rVV10's value. RPBE, without dispersion, has the same sign as r²SCAN+rVV10.", "zero_point_term_to_add_eV": {"r²SCAN+rVV10": 0.03}}, {"quantity": "reverse barrier", "definition": "The energy of the saddle less that of the path's end.", "eV": {"r²SCAN+rVV10": 1.13, "HSE06-D3(BJ)": 1.2, "rev-vdW-DF2": 0.9, "RPBE": 0.87, "r²SCAN+rVV10 on a finer k-mesh": 1.13}, "agreement": "The slab's 3 methods with dispersion span 0.30 eV, or 27% of r²SCAN+rVV10's value.", "zero_point_term_to_add_eV": {"r²SCAN+rVV10": -0.13}}, {"quantity": "adsorption energy", "definition": "The energy of the adsorbed complex less that of the reactants apart. It's negative where the gas binds, before it reacts. Only places near the reacting sites were searched.", "eV": {"r²SCAN+rVV10": -0.61, "HSE06-D3(BJ)": -0.57, "rev-vdW-DF2": -0.54, "RPBE": -0.15, "r²SCAN+rVV10 on a finer k-mesh": -0.61}, "agreement": "The slab's 3 methods with dispersion agree on the sign, and span 0.07 eV, or 11% of r²SCAN+rVV10's value. RPBE, without dispersion, has the same sign as r²SCAN+rVV10.", "zero_point_term_to_add_eV": {"r²SCAN+rVV10": 0.1}}, {"quantity": "reaction energy", "definition": "The energy of the path's end less that of the reactants apart. It's negative where the step releases energy. The product is the minimum in which this path ends, and may not be the lowest.", "eV": {"r²SCAN+rVV10": 0.05, "HSE06-D3(BJ)": 0.11, "rev-vdW-DF2": 0.24, "RPBE": 0.89, "r²SCAN+rVV10 on a finer k-mesh": 0.06}, "agreement": "The slab's 3 methods with dispersion agree on the sign, and span 0.19 eV. RPBE, without dispersion, has the same sign as r²SCAN+rVV10.", "zero_point_term_to_add_eV": {"r²SCAN+rVV10": 0.15}}, {"quantity": "reaction energy to the lowest product found", "definition": "The same equation's energy, to the lowest product of a separate search over sites and conformers, which a learned potential proposed and DFT relaxed. No path to that product was calculated. This case's series take this value. Its route or site: directly. In it N45 is bonded to H109, Si40 and Si42; Si63 is bonded to O105, O103, O108 and N66; O108 is bonded to H110 and Si63; H109 is bonded to N45.", "eV": {"r²SCAN+rVV10": -1.3, "HSE06-D3(BJ)": -1.15, "rev-vdW-DF2": -1.15, "RPBE": -0.86, "r²SCAN+rVV10 on a finer k-mesh": -1.29}, "agreement": "The slab's 3 methods with dispersion agree on the sign, and span 0.15 eV, or 12% of r²SCAN+rVV10's value. RPBE, without dispersion, has the same sign as r²SCAN+rVV10."}], "rate_constants": {"about": "log₁₀ of rates in s⁻¹ over one saddle at one site, by harmonic transition-state theory. Each takes its method's energies, and r²SCAN+rVV10's quantum vibrations of the atoms that the zero-point terms cover, with those under 50 cm⁻¹ raised to that. The spread is that of the methods with dispersion. It isn't the whole error, since tunnelling, other paths, anharmonic motion and the other atoms' entropy are left out. None is given where a barrier is too low for the theory, or from a molecule that the method binds by under 3kT. They haven't been checked against measurements, and aren't rates of growth or etching.", "tables": [{"of": "From the gas over the saddle. It's for a free site and an ideal gas at 1 Torr, and holds while adsorbed molecules mostly desorb again. None is given where they would mostly fill the site.", "rates": [{"celsius": 25, "log10_per_second": {"r²SCAN+rVV10": -18.4, "HSE06-D3(BJ)": -20.3, "rev-vdW-DF2": -17.7, "RPBE": -28.0}, "spread_in_decades": 2.6}, {"celsius": 250, "log10_per_second": {"r²SCAN+rVV10": -10.0, "HSE06-D3(BJ)": -11.1, "rev-vdW-DF2": -9.6, "RPBE": -15.5}, "spread_in_decades": 1.5}, {"celsius": 600, "log10_per_second": {"r²SCAN+rVV10": -5.4, "HSE06-D3(BJ)": -6.1, "rev-vdW-DF2": -5.2, "RPBE": -8.7}, "spread_in_decades": 0.9}]}, {"of": "From the adsorbed complex over the saddle. The molecule can desorb instead, so this doesn't rank gases by how readily they react.", "rates": [{"celsius": 25, "log10_per_second": {"r²SCAN+rVV10": -17.1, "HSE06-D3(BJ)": -18.3, "rev-vdW-DF2": -15.2, "RPBE": null}, "spread_in_decades": 3.1}, {"celsius": 250, "log10_per_second": {"r²SCAN+rVV10": -4.7, "HSE06-D3(BJ)": -5.4, "rev-vdW-DF2": -3.7, "RPBE": null}, "spread_in_decades": 1.7}, {"celsius": 600, "log10_per_second": {"r²SCAN+rVV10": 1.8, "HSE06-D3(BJ)": 1.4, "rev-vdW-DF2": 2.4, "RPBE": null}, "spread_in_decades": 1.0}]}, {"of": "Backwards from the path's end over the saddle.", "rates": [{"celsius": 25, "log10_per_second": {"r²SCAN+rVV10": -4.2, "HSE06-D3(BJ)": -5.3, "rev-vdW-DF2": -0.4, "RPBE": 0.3}, "spread_in_decades": 4.9}, {"celsius": 250, "log10_per_second": {"r²SCAN+rVV10": 3.3, "HSE06-D3(BJ)": 2.6, "rev-vdW-DF2": 5.4, "RPBE": 5.8}, "spread_in_decades": 2.8}, {"celsius": 600, "log10_per_second": {"r²SCAN+rVV10": 7.3, "HSE06-D3(BJ)": 6.9, "rev-vdW-DF2": 8.6, "RPBE": 8.8}, "spread_in_decades": 1.7}]}]}, "states": {"about": "All of these are r²SCAN+rVV10's, unless a key names another method. An atom's number is its place in the cell, and a bonded neighbour is any atom within about 1.3 times the sum of the covalent radii, which at a saddle can be a mere contact. Energies count from the surface before the step, with any arriving gas far away. An imaginary wavenumber is from DFT's curvature along a direction that the optimiser's model gave, so its size is roughly a lower limit. Stiff vibrations are the harmonic ones above 1300 cm⁻¹, of the atoms around the reacting bonds alone. A slab's gap and edges are those of the whole thin slab at its k-points, surface states and underside included, so they aren't the material's own. Where a molecule has no bound empty level, its LUMO is a state of its box. The dipole is the whole cell's, and is positive where its positive end is on top. Bader's charges are from VASP's smooth valence density, in basins that critic2 found, and in tests lay up to 0.23 e from those of our DFT code (about 6% of Si's, and 10% of H's). ", "in_order": [{"state": "the surface before the step", "is": "a minimum", "lengths_Å": {"Si63–N66": 1.75}, "stiff_vibrations_per_cm": [3770, 3787], "bonded_neighbours_Å": {"Si63": "O105 1.63, O103 1.66, N66 1.75, N45 1.79", "N66": "Si63 1.75, Si71 1.76, Si51 1.76"}, "bader_charges_e": {"Si63": 3.14, "N66": -2.31}, "gap_eV": {"r²SCAN+rVV10": 3.94, "HSE06-D3(BJ)": 4.63}, "band_edges_from_the_vacuum_eV": {"r²SCAN+rVV10": {"highest_filled": -4.94, "lowest_empty": -1.01}, "HSE06-D3(BJ)": {"highest_filled": -5.6, "lowest_empty": -0.97}}, "dipole_e_Å": 0.18}, {"state": "the arriving gas", "is": "a molecule of H₂O", "lengths_Å": {"O108–H109": 0.96}, "stiff_vibrations_per_cm": [1629, 3778, 3882], "bonded_neighbours_Å": {"O108": "H109 0.96, H110 0.96", "H109": "O108 0.96"}, "bader_charges_e": {"O108": -1.25, "H109": 0.62}, "homo_lumo_gap_eV": {"r²SCAN+rVV10": 7.19, "HSE06-D3(BJ)": 7.95}}, {"state": "the adsorbed complex", "is": "a minimum off the path, the lowest that was found with the gas whole, which may lie at another site", "energy_eV": -0.61, "lengths_Å": {"O108–H109": 0.96, "H110–N67": 2.01, "O108–H104": 1.93}, "stiff_vibrations_per_cm": [1627, 3392, 3589, 3760, 3829], "bonded_neighbours_Å": {"N67": "H88 1.01, Si60 1.73, Si52 1.76", "H104": "O103 0.97", "O108": "H109 0.96, H110 0.98", "H109": "O108 0.96", "H110": "O108 0.98"}, "bader_charges_e": {"N67": -2.0, "H104": 0.68, "O108": -1.29, "H109": 0.63, "H110": 0.64, "sum over the atoms from the gas": -0.02}, "gap_eV": {"r²SCAN+rVV10": 4.04, "HSE06-D3(BJ)": 4.7}, "dipole_e_Å": 0.22}, {"state": "the path's start", "is": "a minimum", "energy_eV": -0.5, "lengths_Å": {"Si63–O108": 3.67, "N66–H109": 2.75, "O108–H109": 0.97, "Si63–N66": 1.75}}, {"state": "the saddle", "is": "a saddle", "energy_eV": 1.19, "lengths_Å": {"Si63–O108": 1.93, "N66–H109": 1.32, "O108–H109": 1.18, "Si63–N66": 2.03}, "angles_deg": {"H109–O108–Si63": 79, "N66–Si63–O108": 71, "O108–H109–N66": 136, "Si63–N66–H109": 72}, "imaginary_wavenumber_per_cm": 963, "stiff_vibrations_per_cm": [1417, 1757, 3341, 3443, 3772], "bonded_neighbours_Å": {"Si63": "O105 1.63, O103 1.67, O108 1.93, N45 1.91, N66 2.03", "N66": "H109 1.32, Si51 1.76, Si71 1.77, Si63 2.03", "O108": "H110 0.96, H109 1.18, Si63 1.93", "H109": "O108 1.18, N66 1.32"}, "bader_charges_e": {"Si63": 3.11, "N66": -2.17, "O108": -1.36, "H109": 0.57, "sum over the atoms from the gas": -0.15}, "gap_eV": {"r²SCAN+rVV10": 3.93, "HSE06-D3(BJ)": 4.67}, "dipole_e_Å": 0.11}, {"state": "the path's end", "is": "a minimum", "energy_eV": 0.05, "lengths_Å": {"Si63–O108": 1.68, "N66–H109": 1.03, "O108–H109": 1.82, "Si63–N66": 2.87}, "stiff_vibrations_per_cm": [3283, 3322, 3346, 3773], "bonded_neighbours_Å": {"Si63": "O105 1.61, O103 1.64, O108 1.68, N45 1.79", "N66": "H109 1.03, Si71 1.73, Si51 1.74", "O108": "H110 0.96, Si63 1.68", "H109": "N66 1.03"}, "bader_charges_e": {"Si63": 3.16, "N66": -2.02, "O108": -1.45, "H109": 0.48, "sum over the atoms from the gas": -0.33}, "gap_eV": {"r²SCAN+rVV10": 4.05, "HSE06-D3(BJ)": 4.76}, "dipole_e_Å": 0.07}]}, "structures": {"about": "Positions in Å of the reacting groups and the atoms that hold them, with the vacuum along +z. The minima and saddles are r²SCAN+rVV10's. The slab is periodic in its plane, so two bonded atoms may be printed a cell apart.", "the path's start": "N45 2.39 5.38 11.43; Si51 3.68 2.46 11.62; Si63 2.21 4.52 12.97; N66 2.34 2.80 12.72; Si71 1.28 1.50 13.24; O103 3.52 4.90 13.94; O105 1.02 5.03 13.97; O108 3.78 2.49 15.59; H109 3.57 1.79 14.96; H110 3.59 3.31 15.11", "the saddle": "N45 2.40 5.37 11.48; Si51 3.70 2.46 11.61; Si63 2.41 4.73 13.28; N66 2.42 2.76 12.77; Si71 1.29 1.48 13.24; O103 3.47 5.89 13.86; O105 0.95 4.97 13.94; O108 3.16 3.72 14.74; H109 3.07 2.89 13.90; H110 4.02 4.11 14.95", "the path's end": "N45 2.51 5.49 11.62; Si51 3.69 2.41 11.61; Si63 2.45 5.33 13.41; N66 2.36 2.54 12.72; Si71 1.25 1.33 13.25; O103 2.85 6.67 14.27; O105 1.00 4.88 13.93; O108 3.66 4.36 14.07; H109 2.80 2.83 13.59; H110 4.04 4.90 14.78"}, "run_times": ["relaxations with the learned potential PET-MAD and D3(BJ), 2 runs (104 to 107 atoms): 175 to 545 s each on 8 vCPUs (AMD EPYC).", "r²SCAN+rVV10 relaxation in VASP, with the learned potential PET-MAD choosing the steps, 2 runs (104 atoms): 338 to 339 s each on 16 vCPUs (AMD EPYC).", "r²SCAN+rVV10 single point in VASP, after a rough start in RPBE, 23 runs (104 to 110 atoms): 179 to 463 s each on 32 vCPUs (AMD EPYC, Intel Xeon).", "search for the lowest product with the learned potential PET-MAD and D3(BJ), 2 runs (107 to 110 atoms): 689 to 845 s each on 16 vCPUs (AMD EPYC).", "r²SCAN+rVV10 relaxation in VASP, with the learned potential PET-MAD choosing the steps, 13 runs (104 to 110 atoms): 149 to 555 s each on 32 vCPUs (AMD EPYC).", "r²SCAN+rVV10 relaxation of a molecule in VASP, with the learned potential PET-MAD choosing the steps (3 atoms): 79 s on 8 vCPUs (AMD EPYC).", "r²SCAN+rVV10 single point of a molecule in VASP, after a rough start in RPBE, 2 runs (3 atoms): 53 to 91 s each on 8 vCPUs (AMD EPYC, Intel Xeon).", "search for the step's paths with the learned potential PET-MAD and D3(BJ) (110 atoms): 3,263 s on 16 vCPUs (AMD EPYC).", "starts for a second search with the learned potential PET-MAD and D3(BJ) (110 atoms): 558 s on 8 vCPUs (AMD EPYC).", "searches for saddles and their ends with a learned potential, and not DFT (110 atoms): 86 s on one shared H100.", "single points on a second search's paths with the learned potential PET-MAD and D3(BJ) (110 atoms): 141 s on 4 vCPUs (Intel Xeon).", "r²SCAN+rVV10 search for saddles and their ends in VASP, with the learned potential PET-MAD choosing the steps (110 atoms): 3,631 s on 32 vCPUs (AMD EPYC).", "first guesses at the step's saddles with the learned potential PET-MAD and D3(BJ) (110 atoms): 311 s on 16 vCPUs (AMD EPYC).", "relaxations with a learned potential, and not DFT (110 atoms): 37 s on one shared H100.", "checks of the proposed structures with the learned potential PET-MAD and D3(BJ) (110 atoms): 34 s on 8 vCPUs (AMD EPYC).", "rev-vdW-DF2 single point in VASP, after a rough start in RPBE, 5 runs (107 to 110 atoms): 129 to 191 s each on 16 vCPUs (AMD EPYC).", "RPBE single point in VASP, after a rough start in RPBE, 5 runs (107 to 110 atoms): 107 to 173 s each on 16 vCPUs (AMD EPYC, Intel Xeon).", "HSE06-D3(BJ) single point in VASP, after a rough start in RPBE, 5 runs (107 to 110 atoms): 158 to 226 s each on 32 vCPUs (AMD EPYC, Intel Xeon).", "rev-vdW-DF2 single point of a molecule in VASP, after a rough start in RPBE (3 atoms): 38 s on 8 vCPUs (Intel Xeon).", "RPBE single point of a molecule in VASP, after a rough start in RPBE (3 atoms): 19 s on 8 vCPUs (Intel Xeon).", "HSE06-D3(BJ) single point of a molecule in VASP, after a rough start in RPBE (3 atoms): 25 s on 8 vCPUs (Intel Xeon).", "r²SCAN+rVV10 force constants by finite differences in VASP, 4 runs (107 to 110 atoms): 2,936 to 4,478 s each on 32 vCPUs (AMD EPYC, Intel Xeon).", "r²SCAN+rVV10 force constants by finite differences in VASP (3 atoms): 425 s on 8 vCPUs (Intel Xeon)."]}